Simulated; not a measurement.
{"formula": "TlFeNpO6", "space_group": "P-31c", "property": "band gap", "method": {"name": "HSE06, without phonons or spin–orbit coupling", "program": "dft", "known_error": "We have no test on such magnets, and in our tests on four magnetic dioxides of actinides HSE06 missed the measured gap by 0.3 eV on average."}, "notes": ["Whether the gap is direct is judged in the zone of the magnetic cell, which is twice as large as the crystal's primitive cell and folds its bands.", "Excitations within a partly filled d shell can absorb light far below this gap.", "Spin–orbit coupling, which is left out, splits a partly filled f shell, and may change this gap markedly.", "The remaining notes are on the crystal's structure and ground state.", "A partly filled 5f shell has several states in r²SCAN, and a calculation can end in one that is up to 0.1 eV per atom above the lowest, with another gap and another ranking of the magnetic orders.", "The ground state's moments on neptunium are the spins alone, without the orbital moments that spin–orbit coupling brings. The real moments on neptunium, and their order, may be quite different, or they may vanish.", "r²SCAN puts the filled 5f levels of neptunium too high and the empty ones too low, so the real gap may be much wider than r²SCAN's, as it was by 1.5 to 2 eV in our tests of three dioxides.", "r²SCAN can choose the wrong magnetic order, or give one to a crystal that really has none."], "caution": "The crystal's structure or ground state is in some doubt; see the notes after the results.", "structure": {"cell": {"a": 5.346, "c": 9.481}, "sites": [["Tl", "2b", 0, 0, 0], ["Fe", "2c", "1/3", "2/3", 0.25], ["Np", "2d", "2/3", "1/3", 0.25], ["O", "12i", 0.0063, 0.3565, 0.1362]], "relaxed_in": "r²SCAN", "starting_structure": "a calculated one from the Alexandria database"}, "values": {"band_gap_eV": 2.53, "gap_type": "direct", "least_direct_gap_eV": 2.53, "band_gap_with_spin_orbit_eV": null}, "ground_state": {"method": "r²SCAN", "program": "dft", "energy_above_hull_meV_per_atom": 54, "band_gap_eV": 1.09, "band_gap_with_spin_orbit_eV": 0.97, "magnetic_order": "antiferromagnetic"}, "notes_on_the_results": {"notes": ["HSE06 with spin–orbit coupling isn't set up here for magnets. The change that the coupling makes in r²SCAN would leave a gap of 2.41 eV, but what it does to this partly filled shell there needn't hold in HSE06.", "The remaining notes are on the crystal's structure and ground state.", "In its magnetic order, a distortion strains the crystal by up to 0.8% and shifts atoms by up to 0.05 Å, which is averaged out in the structure that is given.", "The ground state's band edges weren't searched for again with spin–orbit coupling, so its gap with that may be too wide."]}, "run_times": {"this_property": ["HSE06 single point with band energies, 2 runs (36 atoms, 16 k-points, bands at 5 k-points, spin-polarised): 19 to 31 min each on 16 vCPUs (Intel Xeon).", "PBEsol+U single point, 2 runs (36 atoms, 6 k-points, spin-polarised): 23 s each on 4 vCPUs (Intel Xeon).", "PBEsol+U search for the lowest filling of the orbitals (36 atoms, 6 k-points, spin-polarised, light settings): 83 s on 4 vCPUs (Intel Xeon).", "Together these used 13 vCPU-hours."]}}